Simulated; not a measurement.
{"formula": "V4ZnGeC2", "space_group": "P-6m2", "property": "orbital make-up of the electronic states", "method": {"name": "r²SCAN, with Löwdin's projections of the states", "program": "our DFT code", "known_error": "In our tests on 61 crystals, our DFT code and VASP agreed within 0.05 eV on a centre and 1 point on a share nine times in ten, but another choice of orbitals often changes a share by 10 to 60% of itself, and typically moves a centre by 0.1 eV, or by 0.3 for an early metal's d and 0.7 for a metal's p."}, "notes": ["Our DFT code projects the states on free atoms' orbitals, made orthogonal by Löwdin's method, and our own script averages over energy, so counts and shares are approximate.", "A shell's centre is the mean energy of the middle 80% of its filled states, over all its element's atoms, and its marks are the means around their 10% and 90% points. Its count includes its share of the bonds, so a formally empty shell has one too.", "In our tests against measurement (in arXiv:1505.05245 and arXiv:2007.11150), r²SCAN put the d states of Zn and Cd 1.6 to 3.2 eV too high.", "Energies are from the Fermi level, and states are counted down to −17 eV. A shell may have gaps between its marks, so its centre is a mean and needn't be a level. Weight in a distant band can pull a mark far out, and the centre too.", "Densities of states are of both spins, and are converged to about 5%, except beside narrow peaks and in dips. Those at the Fermi level are averaged over about 0.1 eV, so beside a steep edge they take in its tail.", "The rest of the states lies in shells that aren't named, such as most elements' outer s, or in no orbital, as between the atoms. Most metals' empty p shells aren't projected on, so their neighbours' counts and shares take in part of that weight."], "structure": {"cell": {"a": 2.951, "c": 12.525}, "sites": [["V", "2g", 0, 0, 0.3422], ["V", "2h", "1/3", "2/3", 0.171], ["Zn", "1a", 0, 0, 0], ["Ge", "1d", "1/3", "2/3", 0.5], ["C", "2i", "2/3", "1/3", 0.2539]], "relaxed_in": "r²SCAN", "starting_structure": "a calculated one from the Open Quantum Materials Database"}, "values": {"filled_shells": {"V 3d": {"electrons_per_atom": 3.9, "centre_eV": -2.63, "lower_mark_eV": -6.6, "upper_mark_eV": -0.4}, "Zn 3d": {"electrons_per_atom": 9.9, "centre_eV": -6.98, "lower_mark_eV": -7.3, "upper_mark_eV": -6.6}, "Ge 4s": {"electrons_per_atom": 1.4, "centre_eV": -9.28, "lower_mark_eV": -12.0, "upper_mark_eV": -4.8}, "Ge 4p": {"electrons_per_atom": 2.9, "centre_eV": -4.08, "lower_mark_eV": null, "upper_mark_eV": -1.7}, "C 2p": {"electrons_per_atom": 3.3, "centre_eV": -4.67, "lower_mark_eV": -6.2, "upper_mark_eV": -3.5}}, "states_at_the_fermi_level_per_eV_per_atom": 0.56, "mean_states_per_eV_per_atom_in_ranges_from_the_fermi_level": {"−1.5 to 0 eV": 0.59, "−0.3 to 0 eV": 0.51, "0 to 0.3 eV": 0.66, "0 to 1.5 eV": 0.83}, "shares_at_the_fermi_level_percent": {"V 3d": 88, "Ge 4p": 6, "C 2p": 2, "Zn 3d": 1, "the rest": 4}, "states_at_the_fermi_level_per_eV_per_atom_of_its_element": {"V 3d": 0.98, "Zn 3d": 0.022, "Ge 4s": 0.009, "Ge 4p": 0.26, "C 2p": 0.039}}, "ground_state": {"method": "r²SCAN", "program": "our DFT code", "energy_above_hull_meV_per_atom": 37, "magnetic_order": "none"}, "notes_on_the_results": {"notes": ["Part of Ge 4p lies far down, among the s bands, which pull its lower mark down to −8.9 eV, so that isn't given as a value.", "Within 1.5 eV of the Fermi level the density of states, per eV and atom and averaged over about 0.1 eV, is highest (1.59) at the upper end of that range. Within 1.5 eV of the Fermi level it is lowest (0.35) at −0.75 eV."]}, "run_times": {"this_property": ["Our DFT code, r²SCAN single point with density of states (8 atoms, 588 k-points, 4,056-point k-mesh for the density of states): 53 s on 4 vCPUs (AMD EPYC)."]}}